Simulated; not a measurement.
{"material": "amorphous HfSiO₄", "defect": "Zr in place of Si", "method": "These results are calculated by density functional theory, in the hybrid HSE06 unless a key names another functional. The film is modelled by 6 periodic cells, with no surface, which were chosen from 8 for a low energy, a wide gap and few dangling bonds. First the learned potential PET-MAD-S 1.6 quenched them from the melt at about 70 K/ps, with springs to keep hot anions from pairing. r²SCAN then aged each by keeping whichever of over 100 local disturbances lowered it, and r²SCAN+rVV10 relaxed it to zero stress. Plain r²SCAN then relaxed its atoms once more. Each site is a random Si atom of a cell. The film only relaxes about the defect, and isn't melted or annealed with it, so an impurity that was there during growth may be bonded otherwise. Our plane-wave PAW DFT code relaxed each charge at fixed volume and spin, first in r²SCAN (500 eV) from distorted starts and from the neighbouring charges' structures, and then in HSE06 (450 eV) from the best of those, at Γ. Spin–orbit coupling and zero-point motion are left out. Charged cells have Kumagai and Oba's correction, and vertical levels that of Gake et al., both in our own code, with the film's dielectric constants from perturbation theory in r²SCAN, at Γ in one to three of its cells.", "known_error": "In our tests, mostly on vacancies, H and main-group guests in oxides and nitrides, a site's thermodynamic level in HSE06 moved by 0.05 eV in VASP at the same structures (root mean square), by 0.2 in a cell four times as large, and by 0.2 with 60% more starts, which moved a mean of six sites by 0.1. Most hardly moved, and a few by 1 eV or more. Those starts moved HSE06's vertical levels by 0.4 eV, and formation energies in both HSE06 and r²SCAN by 0.2, apart from two sites in Si₃N₄. Where we compared them, HSE06's gaps of such cells lay from about 1.5 eV under measured ones (SiO₂ and AlN) to about 1 over (Nb₂O₅), so whether a level near an edge is in a real film's gap isn't settled.", "check_against_measurements": "In HSE06, eleven vertical levels in amorphous oxides were 0.9 eV from measured absorption, photoemission and detrapping energies (root mean square), which misses our bar of 0.6, though an absorption also has the attraction that these leave out. The error in a change was 1.2 eV, against 2.1 for predicting none. HSE06's thermodynamic levels in two silicate glasses failed against redox potentials in melts: under 80% of pairs were in order, and changes were worse than predicting none. A melt compensates each charge and these cells don't, and the errors follow the defect's charge, by about 1 eV for each unit.", "definitions": "A level is the Fermi level at which two relaxed charges are equal in energy, whatever barrier lies between them. A vertical level keeps the atoms of its first charge, and has no attraction between electron and hole. Each method's edges are its own highest filled and lowest empty levels of the same cell with nothing added. They can be tail states, and they and the film's own traps can lie on the miscoordinated atoms that a fast quench leaves. U is the level at which a charge gains an electron less that at which it loses one. It is given only at sites where every carrier is on or beside the defect, and the spin on the Zr changes in both steps with no bond between anions made or broken, so its mean needn't be the difference of the mean levels. A carrier counts as spread if under about half of it lies in a sphere of 15 atoms' volume. So small a cell can't hold a shallow, hydrogen-like state. A state with no unpaired electron is spin-restricted. Each method has its own state of each charge, which is the lowest that it found, except that one with a spread carrier has to be 0.7 eV lower to count, and one with a carrier trapped elsewhere 0.5 eV. Charges that weren't tried can be lower, as the film itself can trap further carriers. A bond is any contact within 0.45 Å of the covalent radii's sum that no third atom bridges at over 80°. Formation energies have the Fermi level at the method's own valence edge, and exchange atoms with ω-Zr and Si. They leave out what the glass itself gained, where undoing the defect shows a gain. If the Zr held all the change, its formal valence would be the charge plus 4. An atom's spin or share is that in its Voronoi cell.", "charges_tried": ["+1", "0", "−1"], "site": "4 of 6", "place_angstrom": [0.49, 3.26, 6.1], "bonds_of_the_Si_that_was_there_in_r2scan": "O at 1.60, O at 1.61, O at 1.62, O at 1.64 Å", "the_host_cells_atoms_by_number_of_bonds_in_r2scan": {"Hf": {"5": 4, "6": 9, "7": 5}, "O": {"2": 37, "3": 33, "4": 2}, "Si": {"4": 18}}, "structure_before_relaxing_made_from_the_r2scan_host": {"lattice_angstrom": [[11.671, 0.136, -0.065], [0.136, 11.793, 0.113], [-0.066, 0.114, 11.023]], "positions_angstrom": {"Hf1": [11.41, 11.2, 8.56], "Hf2": [4.65, 9.94, 5.41], "Hf3": [6.62, 8.73, 2.95], "Hf4": [5.67, 0.86, 3.98], "Hf5": [9.27, 8.8, 1.05], "Hf6": [10.23, 3.2, 1.16], "Hf7": [3.83, 8.27, 1.97], "Hf8": [5.29, 6.45, 5.55], "Hf9": [5.61, 5.52, 9.22], "Hf10": [6.31, 8.98, 8.08], "Hf11": [10.28, 2.3, 8.36], "Hf12": [6.39, 11.01, 0.47], "Hf13": [8.24, 10.66, 5.15], "Hf14": [5.71, 2.35, 0.66], "Hf15": [7.97, 11.83, 8.65], "Hf16": [9.15, 7.39, 5.7], "Hf17": [7.79, 4.68, 6.71], "Hf18": [9.25, 2.15, 4.93], "O19": [7.54, 10.64, 6.95], "O20": [0.67, 1.09, 8.43], "O21": [11.48, 3.58, 7.49], "O22": [1.17, 6.86, 9.68], "O23": [1.81, 2.32, 6.34], "O24": [0.93, 4.69, 5.54], "O25": [10.71, 7.82, 8.32], "O26": [3.38, 10.98, 4.02], "O27": [9.76, 3.53, 10.1], "O28": [8.96, 8.13, 10.3], "O29": [9.8, 1.26, 1.34], "O30": [9.29, 5.88, 3.7], "O31": [0.27, 10.84, 6.74], "O32": [4.72, 10.29, 7.57], "O33": [9.98, 5.2, 1.3], "O34": [6.14, 0.87, 2.03], "O35": [3.28, 0.73, 7.89], "O36": [2.2, 9.01, 2.75], "O37": [5.1, 0.8, 10.74], "O38": [0.75, 9.47, 9.25], "O39": [7.55, 3.04, 0.27], "O40": [1.28, 7.79, 7.23], "O41": [2.63, 3.85, 2.88], "O42": [7.49, 4.55, 8.91], "O43": [5.82, 8.44, 6.19], "O44": [0.48, 3.04, 1.47], "O45": [7.77, 3.82, 4.8], "O46": [8.24, 8.19, 7.69], "O47": [6.71, 10.28, 9.63], "O48": [8.19, 11.91, 10.83], "O49": [2.85, 3.02, 0.34], "O50": [10.01, 11.86, 4.85], "O51": [3.21, 7.4, 0.32], "O52": [4.95, 3.49, 9.88], "O53": [6.02, 0.78, 8.04], "O54": [11.15, 2.63, 5.03], "O55": [9.58, 10.19, 8.83], "O56": [1.72, 5.28, 0.78], "O57": [2.62, 9.2, 5.48], "O58": [9.0, 2.96, 6.75], "O59": [11.02, 7.04, 5.2], "O60": [4.76, 8.36, 3.94], "O61": [8.16, 2.05, 8.95], "O62": [5.77, 5.23, 7.15], "O63": [3.35, 5.34, 9.81], "O64": [4.64, 2.51, 4.15], "O65": [10.49, 0.72, 9.95], "O66": [5.55, 7.44, 8.97], "O67": [5.17, 9.63, 1.46], "O68": [9.67, 0.57, 7.51], "O69": [6.45, 5.68, 0.0], "O70": [5.45, 6.95, 2.13], "O71": [7.2, 4.95, 2.42], "O72": [1.85, 6.92, 4.72], "O73": [10.32, 10.45, 0.78], "O74": [4.59, 5.15, 4.21], "O75": [0.56, 10.4, 4.23], "O76": [7.75, 9.99, 1.79], "O77": [9.26, 3.27, 3.03], "O78": [0.17, 5.55, 3.18], "O79": [9.28, 5.81, 6.89], "O80": [6.27, 10.54, 4.17], "O81": [7.31, 6.32, 5.37], "O82": [7.77, 7.42, 1.72], "O83": [2.49, 3.04, 8.75], "O84": [10.49, 7.73, 2.14], "O85": [10.0, 9.55, 5.61], "O86": [8.04, 8.71, 4.37], "O87": [7.51, 0.94, 4.7], "O88": [4.97, 3.69, 1.9], "O89": [4.8, 0.22, 5.76], "O90": [3.67, 6.99, 6.59], "Si91": [9.37, 8.56, 8.81], "Si92": [6.72, 6.18, 1.47], "Si93": [3.33, 3.66, 9.94], "Si94": [0.61, 7.98, 8.66], "Si95": [10.43, 6.18, 2.49], "Si96": [9.82, 11.92, 0.34], "Si97": [11.12, 10.73, 5.34], "Si98": [4.7, 0.16, 7.4], "Si99": [4.22, 3.85, 3.33], "Si100": [2.11, 9.98, 4.02], "Si101": [2.05, 1.76, 7.84], "Si102": [0.53, 5.99, 4.7], "Si103": [2.3, 6.34, 10.68], "Si104": [8.12, 3.38, 9.85], "Si105": [1.89, 3.8, 1.45], "Si106": [8.33, 4.56, 3.47], "Si107": [2.34, 7.66, 6.06], "Zr108": [0.49, 3.26, 6.1]}}, "gap_in_hse06_ev": 5.93, "gap_in_r2scan_ev": 4.77, "levels": [{"charges": "+1/0", "above_valence_edge_in_hse06_ev": 0.71, "below_conduction_edge_in_hse06_ev": 5.22, "above_valence_edge_in_r2scan_ev": 0.01, "notes_on_hse06": ["Here the spin changes on the atoms beside the Zr, and hardly on the Zr itself."]}, {"charges": "0/−1", "above_valence_edge_in_hse06_ev": 5.77, "below_conduction_edge_in_hse06_ev": 0.16, "above_valence_edge_in_r2scan_ev": 4.9}], "vertical_levels": [{"from_charge": "+1", "to_charge": "0", "above_valence_edge_in_hse06_ev": 3.02, "below_conduction_edge_in_hse06_ev": 2.91}], "states_in_hse06": [{"charge": "+1", "unpaired_electrons": 1, "carriers": "on or beside the defect", "lowest_of_the_charges_tried_at_fermi_levels": "below 0.71 eV", "formation_energy_in_r2scan_ev": -0.31, "correction_included_in_hse06_ev": 0.34, "bonds_of_the_added_Zr": "O at 1.89, O at 1.92, O at 1.95, O at 2.20, O at 2.57 Å", "atoms_with_most_spin": [{"atom": "O21", "spin": 0.85, "from_the_added_atom_angstrom": 2.2, "bonds": "Hf at 2.06, Zr at 2.20 Å"}], "other_minima": [{"uncorrected_energy_over_this_in_hse06_ev": -0.32, "unpaired_electrons": 1, "carriers": "some trapped elsewhere in the film"}, {"uncorrected_energy_over_this_in_hse06_ev": 0.45, "unpaired_electrons": 1}], "unpaired_electrons_tried_in_either_method": [1], "starts": {"HSE06": 4, "r²SCAN": 9}, "largest_force_ev_per_angstrom": 0.019, "relaxed_positions_of_atoms_that_moved_over_0.15_angstrom": {"Hf18": [9.26, 2.15, 4.78], "O21": [11.68, 3.15, 6.96], "O23": [2.19, 1.98, 6.32], "O24": [0.96, 4.92, 5.56], "O34": [6.18, 1.02, 2.15], "O35": [3.36, 0.62, 8.18], "O36": [2.21, 9.18, 2.74], "O37": [5.2, 0.87, 10.83], "O41": [2.47, 3.66, 3.02], "O54": [11.18, 2.43, 4.37], "O56": [1.81, 5.31, 0.92], "O58": [9.22, 3.02, 6.61], "O59": [10.92, 7.15, 5.15], "O72": [1.75, 7.15, 4.64], "O77": [9.1, 3.26, 2.91], "O88": [4.81, 3.68, 1.89], "Si101": [2.17, 1.67, 7.9], "Si102": [0.47, 6.17, 4.68], "Zr108": [1.1, 3.06, 5.11]}}, {"charge": "0", "unpaired_electrons": 0, "lowest_of_the_charges_tried_at_fermi_levels": "above 0.71 eV and below 5.77 eV", "formation_energy_in_r2scan_ev": -0.3, "bonds_of_the_added_Zr": "O at 1.91, O at 1.92, O at 1.95, O at 1.97 Å", "unpaired_electrons_tried_in_either_method": [0], "starts": {"HSE06": 1, "r²SCAN": 9}, "largest_force_ev_per_angstrom": 0.021, "relaxed_positions_of_atoms_that_moved_over_0.15_angstrom": {"Hf2": [4.72, 9.81, 5.53], "Hf4": [5.38, 0.75, 4.01], "Hf18": [9.09, 2.15, 4.85], "O22": [1.34, 6.89, 9.55], "O23": [2.1, 1.99, 6.39], "O24": [1.24, 5.12, 5.54], "O26": [3.58, 11.32, 3.96], "O32": [4.8, 10.16, 7.69], "O35": [3.36, 0.55, 8.19], "O36": [2.3, 9.47, 2.67], "O40": [1.31, 7.97, 7.12], "O43": [6.01, 8.42, 6.2], "O54": [10.99, 2.61, 4.72], "O57": [2.6, 9.59, 5.41], "O72": [1.75, 7.39, 4.51], "O75": [0.65, 10.81, 4.19], "O77": [9.09, 3.27, 2.95], "O85": [10.04, 9.63, 5.44], "O87": [7.36, 0.9, 4.68], "O89": [4.78, 0.1, 5.92], "O90": [3.71, 7.47, 6.33], "Si97": [11.13, 10.86, 5.26], "Si98": [4.75, 0.03, 7.55], "Si100": [2.22, 10.43, 3.96], "Si101": [2.17, 1.61, 7.94], "Si102": [0.58, 6.27, 4.64], "Si107": [2.29, 8.02, 5.89], "Zr108": [0.7, 3.27, 5.86]}}, {"charge": "−1", "unpaired_electrons": 1, "carriers": "on or beside the defect", "lowest_of_the_charges_tried_at_fermi_levels": "above 5.77 eV", "formation_energy_in_r2scan_ev": 4.6, "correction_included_in_hse06_ev": 0.01, "bonds_of_the_added_Zr": "O at 1.95, O at 1.96, O at 1.96, O at 1.98 Å", "atoms_with_most_spin": [{"atom": "Hf11", "spin": 0.23, "from_the_added_atom_angstrom": 3.2, "bonds": "O at 1.95, O at 2.09, O at 2.12, O at 2.25, O at 2.29, O at 2.30, O at 2.38 Å"}, {"atom": "Hf18", "spin": 0.18, "from_the_added_atom_angstrom": 3.3, "bonds": "O at 1.94, O at 2.03, O at 2.14, O at 2.20, O at 2.26, O at 2.41 Å"}, {"atom": "Zr108", "spin": 0.17}], "other_minima": [{"uncorrected_energy_over_this_in_hse06_ev": -0.43, "unpaired_electrons": 1, "carriers": "some trapped elsewhere in the film"}], "unpaired_electrons_tried_in_either_method": [1], "starts": {"HSE06": 2, "r²SCAN": 9}, "largest_force_ev_per_angstrom": 0.02, "relaxed_positions_of_atoms_that_moved_over_0.15_angstrom": {"O21": [11.56, 3.71, 7.8], "O23": [1.99, 2.04, 6.38], "O24": [1.06, 5.13, 5.63], "O26": [3.48, 11.17, 4.04], "O35": [3.35, 0.59, 8.13], "O36": [2.25, 9.32, 2.68], "O54": [10.98, 2.95, 4.51], "O57": [2.63, 9.4, 5.47], "O59": [10.96, 7.23, 5.05], "O72": [1.79, 7.28, 4.53], "O75": [0.61, 10.59, 4.22], "O77": [9.02, 3.21, 2.86], "O90": [3.6, 7.1, 6.45], "Si100": [2.17, 10.22, 4.01], "Si101": [2.12, 1.62, 7.92], "Si102": [0.54, 6.24, 4.62], "Si107": [2.31, 7.84, 5.95]}}]}